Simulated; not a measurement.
{"formula": "Na2Ta4O11", "space_group": "R-3c", "property": "infrared spectrum", "method": {"name": "r²SCAN, from the harmonic vibrations at Γ and the Born charges", "program": "dft", "known_error": "In our tests of r²SCAN on 200 measured infrared and Raman lines of 41 crystals, half of the frequencies were within 1.6% and nine in ten within 7%, soft ones worst, but no intensity was compared with a measurement."}, "notes": ["By symmetry, the optical modes are 7A1g + 16Eg, seen in Raman spectra alone; 9A2u + 17Eu, seen in infrared spectra alone; and 8A1u + 9A2g, seen in neither.", "Only a few kinds of bond are examined in naming a mode's motion, so it may also stretch others.", "The lines are at their harmonic, transverse frequencies. Stability away from Γ wasn't calculated. Intensities are areas, averaged over directions and for a mole of the formula as it's written. A relative one has the largest as 100, and is null where symmetry forbids the line. Brackets give the direction of the field that is absorbed. Only the main shares of the kinetic energy are given.", "The values leave out spin–orbit coupling.", "The remaining notes are on the crystal's structure and ground state.", "In a wide-gap oxide of Ti, V, Nb, Ta, Mo or W, the gap in r²SCAN is typically 0 to 15% below the measured edge of absorption, by our tests.", "With spin–orbit coupling a gap in r²SCAN is usually too narrow, so it needn't be nearer the real one than the gap without."], "caution": "The crystal's structure or ground state is in some doubt; see the notes after the results.", "structure": {"cell": {"a": 6.212, "c": 36.685}, "sites": [["Na", "12c", 0, 0, 0.1655], ["Ta", "6b", 0, 0, 0], ["Ta", "18e", 0.3633, 0, 0.25], ["O", "12c", 0, 0, 0.0939], ["O", "18e", 0.752, 0, 0.25], ["O", "36f", 0.0319, 0.2775, 0.5307]], "relaxed_in": "r²SCAN", "starting_structure": "a measured one from the Crystallography Open Database"}, "values": {"infrared_active_lines": 26, "strongest_line_cm-1": 319, "its_intensity_km_per_mol": 3708, "total_intensity_km_per_mol": 26579, "highest_polar_longitudinal_frequency_cm-1": 897, "lines": [{"frequency_cm-1": 58, "symmetry": "Eg", "relative_intensity": null, "raman_active": true, "kinetic_energy": "Ta 88%"}, {"frequency_cm-1": 65, "symmetry": "Eu (⊥ c)", "relative_intensity": 9, "raman_active": false, "kinetic_energy": "Ta 95%"}, {"frequency_cm-1": 100, "symmetry": "Eu (⊥ c)", "relative_intensity": 0, "raman_active": false, "kinetic_energy": "Ta 47%, Na 46%"}, {"frequency_cm-1": 106, "symmetry": "A2g", "relative_intensity": null, "raman_active": false, "kinetic_energy": "Na 71%, Ta 21%"}, {"frequency_cm-1": 111, "symmetry": "A2u (∥ c)", "relative_intensity": 27, "raman_active": false, "kinetic_energy": "Ta 51%, Na 37%"}, {"frequency_cm-1": 111, "symmetry": "A1g", "relative_intensity": null, "raman_active": true, "kinetic_energy": "Na 90%"}, {"frequency_cm-1": 112, "symmetry": "Eu (⊥ c)", "relative_intensity": 6, "raman_active": false, "kinetic_energy": "Na 53%, Ta 38%"}, {"frequency_cm-1": 121, "symmetry": "A1u", "relative_intensity": null, "raman_active": false, "kinetic_energy": "Na 74%, Ta 23%"}, {"frequency_cm-1": 124, "symmetry": "Eg", "relative_intensity": null, "raman_active": true, "kinetic_energy": "Ta 53%, Na 30%, O 17%"}, {"frequency_cm-1": 132, "symmetry": "A2u (∥ c)", "relative_intensity": 66, "raman_active": false, "kinetic_energy": "Na 54%, O 32%"}, {"frequency_cm-1": 138, "symmetry": "A2g", "relative_intensity": null, "raman_active": false, "kinetic_energy": "Ta 56%, Na 27%, O 17%"}, {"frequency_cm-1": 148, "symmetry": "Eu (⊥ c)", "relative_intensity": 42, "raman_active": false, "kinetic_energy": "Na 47%, Ta 30%, O 23%"}, {"frequency_cm-1": 150, "symmetry": "Eu (⊥ c)", "relative_intensity": 24, "raman_active": false, "kinetic_energy": "Ta 38%, Na 35%, O 27%"}, {"frequency_cm-1": 153, "symmetry": "A1u", "relative_intensity": null, "raman_active": false, "kinetic_energy": "Ta 84%"}, {"frequency_cm-1": 158, "symmetry": "Eg", "relative_intensity": null, "raman_active": true, "kinetic_energy": "Na 95%"}, {"frequency_cm-1": 161, "symmetry": "A1g", "relative_intensity": null, "raman_active": true, "kinetic_energy": "Ta 84%"}, {"frequency_cm-1": 169, "symmetry": "A2g", "relative_intensity": null, "raman_active": false, "kinetic_energy": "O 94%"}, {"frequency_cm-1": 173, "symmetry": "Eg", "relative_intensity": null, "raman_active": true, "kinetic_energy": "Na 51%, Ta 39%"}, {"frequency_cm-1": 179, "symmetry": "Eg", "relative_intensity": null, "raman_active": true, "kinetic_energy": "Ta 56%, O 28%, Na 16%"}, {"frequency_cm-1": 180, "symmetry": "Eu (⊥ c)", "relative_intensity": 1, "raman_active": false, "kinetic_energy": "Ta 56%, O 43%"}, {"frequency_cm-1": 197, "symmetry": "A1g", "relative_intensity": null, "raman_active": true, "kinetic_energy": "O 99%"}, {"frequency_cm-1": 202, "symmetry": "Eu (⊥ c)", "relative_intensity": 15, "raman_active": false, "kinetic_energy": "O 77%, Ta 17%"}, {"frequency_cm-1": 205, "symmetry": "A2u (∥ c)", "relative_intensity": 4, "raman_active": false, "kinetic_energy": "O 87%"}, {"frequency_cm-1": 208, "symmetry": "A1u", "relative_intensity": null, "raman_active": false, "kinetic_energy": "Ta 74%, Na 16%"}, {"frequency_cm-1": 229, "symmetry": "Eg", "relative_intensity": null, "raman_active": true, "kinetic_energy": "O 93%"}, {"frequency_cm-1": 240, "symmetry": "A2g", "relative_intensity": null, "raman_active": false, "kinetic_energy": "Ta 86%"}, {"frequency_cm-1": 248, "symmetry": "A1u", "relative_intensity": null, "raman_active": false, "kinetic_energy": "O 97%"}, {"frequency_cm-1": 251, "symmetry": "Eu (⊥ c)", "relative_intensity": 73, "raman_active": false, "kinetic_energy": "O 76%, Ta 20%"}, {"frequency_cm-1": 253, "symmetry": "A2u (∥ c)", "relative_intensity": 3, "raman_active": false, "kinetic_energy": "Ta 79%, O 20%"}, {"frequency_cm-1": 272, "symmetry": "Eg", "relative_intensity": null, "raman_active": true, "kinetic_energy": "O 76%, Ta 22%"}, {"frequency_cm-1": 309, "symmetry": "A1u", "relative_intensity": null, "raman_active": false, "kinetic_energy": "O 93%"}, {"frequency_cm-1": 310, "symmetry": "Eu (⊥ c)", "relative_intensity": 22, "raman_active": false, "kinetic_energy": "O 72%, Ta 28%"}, {"frequency_cm-1": 319, "symmetry": "A2u (∥ c)", "relative_intensity": 100, "raman_active": false, "kinetic_energy": "O 52%, Ta 45%"}, {"frequency_cm-1": 320, "symmetry": "Eg", "relative_intensity": null, "raman_active": true, "kinetic_energy": "O 80%, Ta 19%"}, {"frequency_cm-1": 329, "symmetry": "Eg", "relative_intensity": null, "raman_active": true, "kinetic_energy": "O 94%"}, {"frequency_cm-1": 334, "symmetry": "A1g", "relative_intensity": null, "raman_active": true, "kinetic_energy": "O 98%"}, {"frequency_cm-1": 334, "symmetry": "Eu (⊥ c)", "relative_intensity": 29, "raman_active": false, "kinetic_energy": "O 93%"}, {"frequency_cm-1": 347, "symmetry": "A2g", "relative_intensity": null, "raman_active": false, "kinetic_energy": "O 93%"}, {"frequency_cm-1": 367, "symmetry": "A2u (∥ c)", "relative_intensity": 4, "raman_active": false, "kinetic_energy": "O 94%"}, {"frequency_cm-1": 387, "symmetry": "Eu (⊥ c)", "relative_intensity": 12, "raman_active": false, "kinetic_energy": "O 84%, Ta 16%"}, {"frequency_cm-1": 390, "symmetry": "A2u (∥ c)", "relative_intensity": 24, "raman_active": false, "kinetic_energy": "O 90%"}, {"frequency_cm-1": 398, "symmetry": "Eu (⊥ c)", "relative_intensity": 30, "raman_active": false, "kinetic_energy": "O 75%, Ta 24%"}, {"frequency_cm-1": 409, "symmetry": "A2g", "relative_intensity": null, "raman_active": false, "kinetic_energy": "O 92%"}, {"frequency_cm-1": 418, "symmetry": "Eg", "relative_intensity": null, "raman_active": true, "kinetic_energy": "O 93%"}, {"frequency_cm-1": 431, "symmetry": "Eg", "relative_intensity": null, "raman_active": true, "kinetic_energy": "O 98%"}, {"frequency_cm-1": 461, "symmetry": "A1u", "relative_intensity": null, "raman_active": false, "kinetic_energy": "O 97%"}, {"frequency_cm-1": 466, "symmetry": "A1g", "relative_intensity": null, "raman_active": true, "kinetic_energy": "O 95%"}, {"frequency_cm-1": 473, "symmetry": "A1u", "relative_intensity": null, "raman_active": false, "kinetic_energy": "O 98%"}, {"frequency_cm-1": 501, "symmetry": "Eu (⊥ c)", "relative_intensity": 63, "raman_active": false, "kinetic_energy": "O 98%", "motion": "stretches Ta–O"}, {"frequency_cm-1": 505, "symmetry": "Eg", "relative_intensity": null, "raman_active": true, "kinetic_energy": "O 98%", "motion": "stretches Ta–O"}, {"frequency_cm-1": 510, "symmetry": "A2g", "relative_intensity": null, "raman_active": false, "kinetic_energy": "O 87%"}, {"frequency_cm-1": 513, "symmetry": "A1g", "relative_intensity": null, "raman_active": true, "kinetic_energy": "O 100%"}, {"frequency_cm-1": 517, "symmetry": "A2u (∥ c)", "relative_intensity": 62, "raman_active": false, "kinetic_energy": "O 94%", "motion": "stretches Ta–O"}, {"frequency_cm-1": 540, "symmetry": "Eu (⊥ c)", "relative_intensity": 63, "raman_active": false, "kinetic_energy": "O 97%", "motion": "stretches Ta–O"}, {"frequency_cm-1": 562, "symmetry": "Eg", "relative_intensity": null, "raman_active": true, "kinetic_energy": "O 100%", "motion": "stretches Ta–O"}, {"frequency_cm-1": 632, "symmetry": "A2u (∥ c)", "relative_intensity": 0, "raman_active": false, "kinetic_energy": "O 100%", "motion": "stretches Ta–O"}, {"frequency_cm-1": 633, "symmetry": "A2g", "relative_intensity": null, "raman_active": false, "kinetic_energy": "O 100%", "motion": "stretches Ta–O"}, {"frequency_cm-1": 636, "symmetry": "Eu (⊥ c)", "relative_intensity": 27, "raman_active": false, "kinetic_energy": "O 99%", "motion": "stretches Ta–O"}, {"frequency_cm-1": 648, "symmetry": "Eg", "relative_intensity": null, "raman_active": true, "kinetic_energy": "O 99%", "motion": "stretches Ta–O"}, {"frequency_cm-1": 683, "symmetry": "Eu (⊥ c)", "relative_intensity": 2, "raman_active": false, "kinetic_energy": "O 99%", "motion": "stretches Ta–O"}, {"frequency_cm-1": 691, "symmetry": "Eg", "relative_intensity": null, "raman_active": true, "kinetic_energy": "O 99%", "motion": "stretches Ta–O"}, {"frequency_cm-1": 831, "symmetry": "A1u", "relative_intensity": null, "raman_active": false, "kinetic_energy": "O 96%", "motion": "stretches Ta–O"}, {"frequency_cm-1": 882, "symmetry": "A2g", "relative_intensity": null, "raman_active": false, "kinetic_energy": "O 96%", "motion": "stretches Ta–O"}, {"frequency_cm-1": 885, "symmetry": "Eu (⊥ c)", "relative_intensity": 7, "raman_active": false, "kinetic_energy": "O 100%", "motion": "stretches Ta–O"}, {"frequency_cm-1": 886, "symmetry": "Eg", "relative_intensity": null, "raman_active": true, "kinetic_energy": "O 100%", "motion": "stretches Ta–O"}, {"frequency_cm-1": 892, "symmetry": "A1g", "relative_intensity": null, "raman_active": true, "kinetic_energy": "O 100%", "motion": "stretches Ta–O"}]}, "ground_state": {"method": "r²SCAN", "program": "dft", "energy_above_hull_meV_per_atom": 0, "magnetic_order": "none"}, "notes_on_the_results": {"notes": ["The Born charges, as means over directions and each element's atoms, are 1.17 for Na, 7.24 for Ta and −2.85 for O. A line's dipole needn't follow from the mean Born charges, since their principal values run from 6.09 to 10.07 for Ta and from −5.70 to −1.09 for O.", "The remaining notes are on the crystal's structure and ground state.", "The ground state's band edges weren't searched for again with spin–orbit coupling, so its gap with that may be too wide."]}, "run_times": {"this_property": ["r²SCAN DFPT Γ-point phonons, permittivity and Born charges with their ground state (34 atoms, 32 k-points, further k-points of its own for the field's response): 93 s on 16 vCPUs (AMD EPYC)."]}}